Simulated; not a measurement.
{"step": "a step that breaks Hf140–O290 and O290–H292 and forms O106–H292 and Si160–O290, which the search gave in place of Si–O + H₂O → Si–OH + H–O", "site": "one of the stack's own Si–O bonds", "place": "1.7 Å into the amorphous SiO₂ from interface 1, the upper (001) face of Si₀.₇₅Ge₀.₂₅ under SiO₂", "stack": "HfO₂/SiO₂ on Si₀.₇₅Ge₀.₂₅(001)", "model": "The clean cell has 289 atoms and is 10.9 × 10.9 Å in the plane. It repeats 16 Å of Si₀.₇₅Ge₀.₂₅, 6 Å of amorphous SiO₂, 10 Å of amorphous HfO₂ and 6 Å of amorphous SiO₂, with no vacuum. The cell is a periodic stack of 16 Å of Si₀.₇₅Ge₀.₂₅(001), at Si's r²SCAN lattice in the plane, and 10 Å of amorphous HfO₂, of about 9.5 g/cm³, with 6 Å of amorphous SiO₂ between them on each side. The alloy is ordered, and its outermost plane on each face is all Si. The channel's two faces have 24 Si–O and 4 Si–H bonds, and 2 Si–Si between their own atoms. The film has just enough oxygen to close every shell. The learned potentials NEP89 and PET-MAD melted the film and cooled it over about 160 ps, with restraints that kept the faces' chosen bonds, the layers and a small dipole, and kept it from crystallising. It was chosen from several such quenches for a clean gap and a weak field in the channel, in r²SCAN, as HfO₂/SiO₂ on Si(001), whose elements were then changed. r²SCAN made and undid 12 defects in it, to let it settle, and relaxed its atoms and its period. A real interface has many local structures, and this is only one model.", "method": "Plane-wave PAW DFT in our DFT code, with waves that fade out about a cutoff of 510 eV and end at 561, the one k-point (¼, ¼, ¼) and 0.01 eV of Gaussian smearing. A model of springs sketched routes for this step, with its possible partners and the sides from which they meet. PET-MAD and another learned potential followed those, and proposed 3 routes. The meta-GGA r²SCAN took a single point at each one's top, and relaxed the ends of each, with all atoms free in a fixed lattice. It ran a climbing-image nudged elastic band of five inner images on 3 of them, and the one with about the lowest top is given, with a preference for the named bonds and for low ends. The screened hybrid HSE06 then relaxed that route's ends and band again. The values in the double range-separated hybrid HISS are single points on HSE06's structures. The values in r²SCAN+rVV10 and the GGA RPBE are single points on r²SCAN's structures. The periodic images of each stage's fitted dipole are removed by this study's own model of layered dielectrics. Every functional's start, top and end were solved with a search for lower electronic states. This is one step at one site of one model, and another mechanism can be lower. The energies have no vibrations, tunnelling or temperature.", "known_errors": "Against 10 measured activation energies of H₂'s reaction with dangling bonds and of the H's loss, with zero-point terms, HSE06 was 0.35 eV off on average (16% of their size). That missed our marks, but beat predicting no change between like cases. The others' mean misses were: HISS 0.36 eV (17%), r²SCAN 0.39 eV (18%). At the Si and Ge of a channel, its barriers counted from H₂ in the gas were on average 0.33 eV too low (21%), and its energies to free an H atom 0.48 eV too high (18%). Some of the measured barriers count from H₂ dissolved in the oxide, which could move that first error by 0.1 eV (6%) either way. Those are all in Si, SiGe, SiC or SiO₂, and no other material's, passivant's or step's energy was checked. In 162 cases drawn at random, a wider search from another seed found a top over 0.1 eV lower in r²SCAN for 11, by up to 1.05 eV (65% of its barrier). In 124 cases, VASP's r²SCAN barrier on the same structures differed by 0.01 eV on average (0.9%).", "notes": ["The path was begun for the named step, so a more direct one between these ends can be much lower.", "In HSE06 and r²SCAN the step between the relaxed ends differs from its name, as O106–Si160 is bonded at both ends.", "In HSE06 and r²SCAN the program warned that an end may lie above its minimum, which would make the barrier from it too low."], "conventions": "The reaction energy is the end's less the start's. Each is this route's own local minimum, with the reactants or the products side by side, and their lowest form can lie well under it. Atoms keep their numbers in the clean stack, but for added ones and the site's own H, which follow those, and z runs across the layers. Each near atom is given in one periodic image, so a bond may cross the cell's edge. An IAO charge is an atom's charge in our DFT code's intrinsic atomic orbitals.", "bonds_in_HSE06": {"broken": ["Hf140–O290", "O290–H292"], "formed": ["O106–H292", "Si160–O290"]}, "barrier_eV": {"HSE06": 3.0, "HISS": 3.18, "r²SCAN": 3.0, "r²SCAN+rVV10": 3.0, "RPBE": 2.79}, "reverse_barrier_eV": {"HSE06": 0.59, "HISS": 0.65, "r²SCAN": 0.61, "r²SCAN+rVV10": 0.62, "RPBE": 0.46}, "reaction_energy_eV": {"HSE06": 2.41, "HISS": 2.53, "r²SCAN": 2.39, "r²SCAN+rVV10": 2.38, "RPBE": 2.33}, "eV over the neutral site alone and H₂O in the gas": {"start": {"HSE06": -1.46, "HISS": -1.59, "r²SCAN": -1.64, "r²SCAN+rVV10": -1.84, "RPBE": -0.98}, "top": {"HSE06": 1.53, "HISS": 1.59, "r²SCAN": 1.36, "r²SCAN+rVV10": 1.15, "RPBE": 1.8}, "end": {"HSE06": 0.95, "HISS": 0.94, "r²SCAN": 0.75, "r²SCAN+rVV10": 0.53, "RPBE": 1.35}}, "agreement_of_the_functionals": {"spread_of_the_barrier": "0.39 eV, or 13% of HSE06's barrier", "all_give_the_reaction_energy_one_sign": true}, "paths": {"HSE06": {"distance_along_it_angstrom": [0.0, 1.64, 3.54, 5.41, 7.62, 9.36, 11.05], "uncorrected_energy_eV": [0.0, 0.23, 1.17, 2.99, 2.6, 2.52, 2.41], "lengths_angstrom": {"O106–Si160": [1.61, 1.61, 1.62, 1.79, 1.94, 1.92, 1.91], "O106–H292": [3.66, 3.18, 2.17, 1.07, 0.96, 0.99, 0.99], "Hf140–O290": [2.17, 2.23, 3.17, 3.84, 3.56, 4.02, 4.7], "Si160–O290": [3.64, 3.79, 3.16, 1.86, 1.68, 1.67, 1.68], "O290–H292": [0.96, 0.96, 0.97, 1.41, 3.01, 3.18, 2.85]}}, "r²SCAN": {"distance_along_it_angstrom": [0.0, 1.64, 3.42, 5.3, 7.48, 9.51, 11.11], "uncorrected_energy_eV": [0.0, 0.22, 1.12, 3.0, 2.6, 2.55, 2.39], "lengths_angstrom": {"O106–Si160": [1.61, 1.61, 1.62, 1.79, 1.95, 1.92, 1.91], "O106–H292": [3.65, 3.13, 2.2, 1.07, 0.97, 1.0, 1.0], "Hf140–O290": [2.17, 2.23, 3.07, 3.77, 3.52, 4.09, 4.71], "Si160–O290": [3.63, 3.77, 3.18, 1.87, 1.69, 1.68, 1.68], "O290–H292": [0.96, 0.96, 0.97, 1.44, 3.08, 3.18, 2.85]}}}, "hydrogen's_vibrations_in_r²SCAN": {"moving_atoms_with_all_others_held": ["H292"], "harmonic_modes_per_cm": {"start": [457, 1060, 3680], "top": [629, 1111, 2264], "end": [712, 1211, 2911]}, "note": "The top's unstable mode needs atoms that are held here, so it isn't among these, and the top's zero-point term keeps a mode too many.", "zero_point_energy_to_add_eV": {"barrier": {"H": -0.074, "D": -0.052}, "reverse_barrier": {"H": -0.051, "D": -0.036}, "reaction_energy": {"H": -0.022, "D": -0.016}}}, "rates": {"about": "Estimates as (kT/h) exp(−barrier/kT), with any zero-point term above, and with no entropy or tunnelling. They are for atoms that already lie as at that end, so the supply of a reactant isn't in them. A barrier under 0.15 eV has none, nor has a path with no top between its ends, or an end that is held or that lies over a dip. The isotope ratio is from the harmonic partition functions of the modes above. An error of 0.1 eV is a factor of 18 at 125 °C, and of 6 at 400 °C.", "forward at 125 °C": {"log10_per_second": {"HSE06": -24.1, "HISS": -26.4, "r²SCAN": -24.1, "r²SCAN+rVV10": -24.1, "RPBE": -21.5}, "spread_in_decades": 4.9, "rate_over_that_with_D_for_every_moving_H": 2.0}, "forward at 400 °C": {"log10_per_second": {"HSE06": -8.8, "HISS": -10.1, "r²SCAN": -8.8, "r²SCAN+rVV10": -8.8, "RPBE": -7.2}, "spread_in_decades": 2.9, "rate_over_that_with_D_for_every_moving_H": 1.5}, "reverse at 125 °C": {"log10_per_second": {"HSE06": 6.1, "HISS": 5.3, "r²SCAN": 5.8, "r²SCAN+rVV10": 5.7, "RPBE": 7.7}, "spread_in_decades": 2.4, "rate_over_that_with_D_for_every_moving_H": 1.5}, "reverse at 400 °C": {"log10_per_second": {"HSE06": 9.1, "HISS": 8.7, "r²SCAN": 9.0, "r²SCAN+rVV10": 8.9, "RPBE": 10.1}, "spread_in_decades": 1.4, "rate_over_that_with_D_for_every_moving_H": 1.2}}, "electrons_in_HSE06": {"gap of Si₀.₇₅Ge₀.₂₅, eV": 0.91, "start": {"iao_charges": {"O290": -0.69, "H291": 0.4, "H292": 0.44, "O106": -0.91, "Si160": 1.83}}, "top": {"iao_charges": {"O290": -0.85, "H291": 0.4, "H292": 0.4, "O106": -0.78, "Si160": 1.79}}, "end": {"iao_charges": {"O290": -0.86, "H291": 0.4, "H292": 0.39, "O106": -0.77, "Si160": 1.78}}}, "ends_in_HSE06": {"start": [{"atom": "O290", "bonds_angstrom": {"H292": 0.962, "H291": 0.994, "Hf140": 2.174}, "bond_angles_degrees": [110.2, 113.3, 113.6]}, {"atom": "H291", "bonds_angstrom": {"O290": 0.994}}, {"atom": "H292", "bonds_angstrom": {"O290": 0.962}}, {"atom": "O106", "bonds_angstrom": {"Si160": 1.607, "Si95": 1.637}, "bond_angles_degrees": [143.0]}, {"atom": "Si160", "bonds_angstrom": {"O220": 1.603, "O106": 1.607, "O236": 1.622, "O169": 1.637}, "bond_angles_degrees": [102.0, 104.6, 107.0, 107.5, 112.4, 123.3]}], "end": [{"atom": "O290", "bonds_angstrom": {"H291": 0.955, "Si160": 1.677}, "bond_angles_degrees": [112.2]}, {"atom": "H291", "bonds_angstrom": {"O290": 0.955}}, {"atom": "H292", "bonds_angstrom": {"O106": 0.994}}, {"atom": "O106", "bonds_angstrom": {"H292": 0.994, "Si95": 1.699, "Si160": 1.907}, "bond_angles_degrees": [108.1, 119.5, 120.5]}, {"atom": "Si160", "bonds_angstrom": {"O169": 1.657, "O236": 1.665, "O220": 1.676, "O290": 1.677, "O106": 1.907}}]}, "near_atoms_in_HSE06_angstrom": {"start": {"H292": [0.99, 2.29, 1.51], "O106": [0.5, -0.85, -0.3], "O290": [0.66, 1.77, 2.25], "Si160": [0.7, -1.67, 1.07], "H291": [0.86, 0.81, 2.12], "Si95": [1.22, -0.52, -1.74], "O236": [-0.78, -2.09, 1.59], "O99": [2.43, 0.49, -1.29], "Si84": [-0.38, 0.63, -3.0], "O220": [1.88, -2.72, 0.83], "O169": [1.31, -0.74, 2.27], "O103": [-2.13, 2.39, -0.37], "Si92": [-1.36, 2.49, -1.85], "O101": [-1.56, -2.98, -0.61], "Si119": [-2.03, -2.91, 0.93], "O272": [-3.54, -2.28, 1.06], "Si85": [2.36, -2.18, -3.02], "Si282": [1.75, -1.13, 3.81], "H104": [0.67, 4.55, -0.39], "Si90": [-1.98, -3.78, -1.96], "Si251": [3.27, -3.54, 0.97], "O139": [1.71, 0.34, 4.49], "O143": [-1.36, -0.51, 4.66], "Ge81": [-3.05, -2.21, -3.31], "O120": [-1.95, -4.38, 1.56], "O127": [0.63, -2.15, 4.4], "Hf140": [1.31, 2.52, 4.19], "O173": [-0.46, 1.96, 5.01], "O201": [2.05, 3.9, 2.98], "O242": [4.39, 1.48, 2.59], "O105": [3.57, -4.09, -0.53], "Si82": [-0.33, -4.95, -3.11]}, "top, those over 0.1 Å from the start": {"H292": [0.0, 0.0, 0.0], "O106": [0.39, -0.86, -0.5], "O290": [0.07, 0.28, 1.38], "Si160": [0.68, -1.46, 1.17], "H291": [-0.78, 0.28, 1.82], "Si95": [1.26, -0.54, -1.91], "O220": [1.76, -2.6, 0.51], "O169": [1.74, -1.22, 2.39], "Si282": [1.81, -1.22, 3.96], "Si251": [3.1, -3.44, 0.9], "O127": [0.64, -2.18, 4.54], "O173": [-0.45, 1.95, 4.88]}, "end, those over 0.1 Å from the start": {"H292": [-0.25, -2.23, -0.91], "O106": [0.62, -1.76, -0.77], "O290": [0.37, 0.24, 0.36], "Si160": [0.72, -1.24, 1.06], "H291": [0.45, 0.97, 0.98], "Si95": [1.24, -0.74, -1.97], "O236": [-0.72, -1.99, 1.46], "O99": [2.46, 0.17, -1.35], "O220": [2.11, -2.16, 1.07], "O169": [1.13, -0.53, 2.5], "Si85": [2.42, -2.26, -3.27], "Si282": [1.75, -1.03, 3.89], "Si251": [3.22, -3.32, 1.04], "O139": [1.8, 0.45, 4.62], "O127": [0.71, -2.1, 4.55], "Hf140": [1.42, 2.6, 4.28], "O173": [-0.42, 1.99, 4.89], "O105": [3.36, -3.89, -0.48]}}, "other_routes_in_r²SCAN": ["Its top lies 0.00 eV over the given one's, and in it O106–Si160 doesn't change as named.", "Its top lies 0.13 eV over the given one's, and in it O106–Si160 doesn't change as named."], "run_times": ["r²SCAN relaxation in our DFT code (289 atoms): 197 s on 16 vCPUs (AMD EPYC).", "r²SCAN single point with a search for lower states in our DFT code, 4 runs (289 to 292 atoms): 242 to 598 s each on 32 vCPUs (AMD EPYC, Intel Xeon).", "sketches of the reaction's routes from a model of springs: 5 s on 2 vCPUs (AMD EPYC).", "searches for saddles and their ends with a learned potential, and not DFT (292 atoms): 73 s on one shared H100.", "r²SCAN single point in our DFT code, 3 runs (292 atoms): 125 to 133 s each on 16 vCPUs (AMD EPYC, Intel Xeon).", "r²SCAN relaxation of a reaction's end in our DFT code, 6 runs (292 atoms): 216 to 745 s each on 16 vCPUs (AMD EPYC, Intel Xeon).", "search of the reaction's routes with the learned potential PET-MAD (292 atoms): 1,134 s on 16 vCPUs (AMD EPYC).", "r²SCAN elastic band in our DFT code, 3 runs (292 atoms): 2,057 to 2,950 s each on 32 vCPUs (AMD EPYC).", "HSE06 relaxation in our DFT code (289 atoms): 642 s on 32 vCPUs (AMD EPYC).", "HSE06 single point with a search for lower states in our DFT code (289 atoms): 87 s on one H200.", "HSE06 relaxation of a reaction's end in our DFT code, 2 runs (292 atoms): 602 to 1,448 s each on 32 vCPUs (AMD EPYC, Intel Xeon).", "HSE06 elastic band in our DFT code (292 atoms): 250 s on one H100.", "HSE06 single point with a search for lower states in our DFT code, 3 runs (292 atoms): 80 to 85 s each on one H100.", "HISS single point with a search for lower states in our DFT code, 4 runs (289 to 292 atoms): 97 to 105 s each on one H100.", "RPBE single point with a search for lower states in our DFT code, 4 runs (289 to 292 atoms): 91 to 183 s each on 32 vCPUs (AMD EPYC, Intel Xeon).", "r²SCAN+rVV10 single point with a search for lower states in our DFT code, 4 runs (289 to 292 atoms): 119 to 525 s each on 32 vCPUs (AMD EPYC, Intel Xeon).", "r²SCAN displacements of hydrogen in our DFT code, 3 runs (292 atoms): 435 to 769 s each on 16 vCPUs (AMD EPYC 9755, Intel Xeon, Intel Xeon Platinum 8488C)."]}